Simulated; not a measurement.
{"formula": "PbZrO3", "space_group": "Pm-3m", "property": "thermal expansion", "method": {"name": "harmonic phonons by finite displacements in r²SCAN", "program": "Our DFT code for the forces and phonopy 4.13 for the interpolation, with our own scripts for the force constants and sums", "known_error": "In our tests of r²SCAN, 11 of 136 crystals with a measured structure had an imaginary mode, and in 7 crystals whose lowest mode was at 20i to 73i cm⁻¹, VASP's lay within 9 cm⁻¹ of it."}, "notes": ["The vibrations are calculated without spin–orbit coupling, which can shift them with such heavy atoms.", "The remaining notes are on the crystal's structure and ground state.", "The gap in r²SCAN is typically 20 to 30% too narrow, by our tests.", "With spin–orbit coupling a gap in r²SCAN is usually too narrow, so it needn't be nearer the real one than the gap without."], "caution": "Some of these results are doubtful; see the notes after them.", "structure": {"cell": {"a": 4.16}, "sites": [["Pb", "1a", 0, 0, 0], ["Zr", "1b", 0.5, 0.5, 0.5], ["O", "3c", 0, 0.5, 0.5]], "relaxed_in": "r²SCAN", "starting_structure": "a calculated one from the Materials Project"}, "values": {"mean_linear_expansion_at_300_K_1e-6_per_K": null}, "ground_state": {"method": "r²SCAN", "program": "our DFT code", "energy_above_hull_meV_per_atom": 92, "magnetic_order": "none"}, "notes_on_the_results": {"notes": ["No expansion was calculated, since the quasi-harmonic approximation needs every phonon to be real.", "There are imaginary modes at 10 of the 10 wavevectors that were calculated. The lowest calculated mode is 181i cm⁻¹ at R. It has 100% of its kinetic energy on O. O moves furthest. So the crystal would distort at 0 K, unless zero-point motion prevents it. Heat can make such a structure stable, which harmonic phonons can't show.", "The remaining notes are on the crystal's structure and ground state.", "Another structure of this formula, a measured one (COD 2003071) in space group Pbam, lies 58 meV per atom below the crystal."]}, "run_times": {"this_property": ["Our DFT code, r²SCAN single point, 10 runs: from 5 s (5 atoms, 256 k-points) to 22 s (10 atoms, 128 k-points) on 4 vCPUs (AMD EPYC), summing to 2.5 min.", "Our DFT code, r²SCAN single point, 15 runs (20 atoms, 64 k-points): 9 to 12 s each on 16 vCPUs (AMD EPYC), summing to 2.7 min.", "Our DFT code, r²SCAN DFPT permittivity and Born charges with their ground state (5 atoms, 256 k-points, further k-points of its own for the field's response): 10 s on 4 vCPUs (AMD EPYC).", "phonopy, phonon spectrum and thermal properties from given force constants (5 atoms): 2 s on 4 vCPUs (AMD EPYC).", "phonopy, phonon density of states from given force constants (5 atoms): 2 s on 4 vCPUs (Intel Xeon).", "Together these used 54 vCPU-minutes."]}}